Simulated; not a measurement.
{"formula": "K2Si2O5", "space_group": "Cc", "property": "relaxed structure and ground state", "method": {"name": "r²SCAN0", "program": "dft", "in_general": "The crystal is relaxed with density functional theory in a plane-wave PAW code, using r²SCAN0, a hybrid of r²SCAN with a quarter of exact exchange, with spin. DFT starts from a learned potential's guess (PET-MAD or PET-OMat) where that lies near the starting structure, and from the starting structure too where the guess goes far. A few collinear magnetic orders are tried wherever a moment survives, and the relaxation keeps the starting symmetry unless such an order lowers it. All this is at 0 K, for perfectly ordered crystals, without zero-point energy, spin–orbit coupling, a Hubbard U or long-range dispersion forces. Here r²SCAN relaxes each crystal first and searches its magnetic orders. r²SCAN0 then relaxes it again on a coarser k-mesh, and its energy is corrected to the usual mesh by the change that r²SCAN shows between the two. In HSE06, where we tested it, that leaves an error of about 2 meV per atom in an insulator, and up to 20 in a metal. Where both functionals give a crystal no moments and a gap of over 0.15 eV, and r²SCAN shows that the coarser mesh displaces its structure, that is corrected in the same way."}, "structure": {"cell": {"a": 16.415, "b": 11.213, "c": 9.926, "beta": 116.3}, "sites": [["K", "4a", 0, 0.0157, 0], ["K", "4a", 0.0236, 0.2352, 0.7615], ["K", "4a", 0.0624, 0.4758, 0.9405], ["K", "4a", 0.1594, 0.2228, 0.5999], ["K", "4a", 0.3127, 0.2318, -0.0052], ["K", "4a", 0.3644, 0.2415, 0.4056], ["Si", "4a", 0.1055, 0.2718, 0.2145], ["Si", "4a", 0.2022, 0.028, 0.352], ["Si", "4a", 0.2211, 0.4835, 0.8007], ["Si", "4a", 0.3298, 0.0172, 0.6985], ["Si", "4a", 0.3421, 0.4821, 0.6413], ["Si", "4a", 0.4472, 0.2529, 0.8015], ["O", "4a", 0.0414, 0.2963, 0.3006], ["O", "4a", 0.0481, 0.244, 0.0445], ["O", "4a", 0.1216, 0.0567, 0.7613], ["O", "4a", 0.163, 0.3792, 0.8169], ["O", "4a", 0.1655, 0.3928, 0.2394], ["O", "4a", 0.1802, 0.1711, 0.3175], ["O", "4a", 0.2398, 0.0165, 0.5349], ["O", "4a", 0.2564, 0.4424, 0.6754], ["O", "4a", 0.2912, 0.0026, 0.8243], ["O", "4a", 0.3086, 0.482, 0.4588], ["O", "4a", 0.3672, 0.1547, 0.7143], ["O", "4a", 0.383, 0.3969, 0.2184], ["O", "4a", 0.4012, 0.0822, 0.2215], ["O", "4a", 0.4148, 0.3707, 0.6926], ["O", "4a", 0.4657, 0.278, 0.967]], "relaxed_in": "r²SCAN0", "starting_structure": "a measured one from the Crystallography Open Database", "before_relaxation": {"space_group": "Cc", "cell": {"a": 16.322, "b": 11.243, "c": 9.919, "beta": 115.97}, "sites": [["K", "4a", 0, 0.0149, 0], ["K", "4a", 0.0161, 0.2396, 0.7638], ["K", "4a", 0.0547, 0.4792, 0.95], ["K", "4a", 0.1553, 0.2254, 0.6055], ["K", "4a", 0.3037, 0.2333, 0.0013], ["K", "4a", 0.3578, 0.2432, 0.4129], ["Si", "4a", 0.1009, 0.27, 0.2184], ["Si", "4a", 0.1951, 0.0246, 0.3571], ["Si", "4a", 0.2157, 0.486, 0.8062], ["Si", "4a", 0.3231, 0.0186, 0.7031], ["Si", "4a", 0.3374, 0.4822, 0.6475], ["Si", "4a", 0.4413, 0.2522, 0.8048], ["O", "4a", 0.0373, 0.2969, 0.3052], ["O", "4a", 0.0428, 0.2431, 0.0485], ["O", "4a", 0.1147, 0.0592, 0.7687], ["O", "4a", 0.1551, 0.384, 0.8209], ["O", "4a", 0.1637, 0.3885, 0.2445], ["O", "4a", 0.1739, 0.1672, 0.3204], ["O", "4a", 0.2318, 0.0157, 0.5409], ["O", "4a", 0.2513, 0.4411, 0.6821], ["O", "4a", 0.2847, 0.0087, 0.8315], ["O", "4a", 0.3049, 0.4824, 0.4651], ["O", "4a", 0.3608, 0.1557, 0.713], ["O", "4a", 0.3781, 0.3965, 0.2247], ["O", "4a", 0.3949, 0.0816, 0.2278], ["O", "4a", 0.411, 0.3718, 0.6987], ["O", "4a", 0.4587, 0.2742, 0.9705]]}}, "values": {"volume_Å3_per_atom": 15.17, "density_g_per_cm3": 2.61, "formation_energy_eV_per_atom": -2.776, "band_gap_eV": 7.29, "least_direct_gap_eV": 7.29, "magnetic_order": "none"}, "measured": ["Measured at 150 K: a = 16.322 Å, b = 11.243 Å, c = 9.919 Å and β = 115.97° (Acta Crystallographica B, 1998; COD 2003026). The relaxed volume is 0.1% larger. In the measured cell, the relaxed fractional coordinates put every atom within 0.13 Å of its measured place."], "notes_on_the_results": {"notes": ["Relaxed K₂Si₂O₅: space group Cc, 54 atoms in the primitive cell, 15.17 Å³ per atom, 2.61 g/cm³", "Neighbours: K1 has 7 O at 2.60 to 3.18 Å [3 more O at 3.67 to 3.74 Å]. K2 has 6 O at 2.57 to 2.77 Å [KO₆ octahedron, angles 82 to 103°]. K3 has 6 O at 2.66 to 3.14 Å and 1 K at 3.14 Å [1 more O at 3.47 Å]. K4 has 8 O at 2.70 to 3.17 Å [1 more O at 3.39 Å]. K5 has 7 O at 2.66 to 3.23 Å [1 more O at 3.39 Å]. K6 has 9 O at 2.66 to 3.39 Å and 1 K at 3.38 Å [2 more O at 3.73 to 3.81 Å]. Si1, Si2, Si3, Si4, Si5 and Si6 have 4 O at 1.55 to 1.65 Å [SiO₄ tetrahedron, angles 101 to 118°]. O1, O6, O7, O8, O9 and O11 have 2 Si at 1.64 to 1.65 Å (134 to 149° apart) and 2 K at 2.85 to 3.20 Å. O2, O4, O12, O13 and O15 have 1 Si at 1.56 Å and 4 K at 2.61 to 2.85 Å. O3 has 1 Si at 1.55 Å and 3 K (1 at 2.57, 1 at 2.60 and 1 at 2.70 Å). O5 has 2 Si at 1.62 and 1.63 Å (166° apart) and 3 K (1 at 2.84, 1 at 3.39 and 1 at 3.47 Å). O10 and O14 have 2 Si at 1.64 Å (141 to 143° apart) and 3 K at 2.97 to 3.23 Å. The shortest Si–Si distance is 3.04 Å and K–Si 3.37 Å.", "Formation energy: −2.776 eV per atom, from bcc K (space group Im-3m), Si (space group Fd-3m) and O₂ molecules.", "Magnetism: no moments.", "r²SCAN had relaxed the crystal to 15.32 Å³ per atom.", "Band gap (r²SCAN0): 7.29 eV, direct, at Γ. On this structure r²SCAN's gap is 5.15 eV, and direct."]}, "run_times": {"this_calculation": ["The learned potential PET-MAD, first guess at the structure, which DFT may not use (54 atoms): 21 s on 4 vCPUs (AMD EPYC).", "r²SCAN single point, 3 runs (54 atoms): from 17 s (4 k-points) to 60 s (48 k-points) on 4 vCPUs (AMD EPYC), summing to 2.0 min.", "r²SCAN single point (54 atoms, 48 k-points): 45 s on 16 vCPUs (AMD EPYC).", "r²SCAN relaxation (54 atoms, 12 k-points, 6 steps): 76 s on 4 vCPUs (Intel Xeon 6975P-C).", "r²SCAN0 relaxation (54 atoms, 4 k-points, 6 steps): 2.6 min on 16 vCPUs (Intel Xeon).", "r²SCAN single point with band energies, 2 runs (54 atoms, 12 k-points): 20 s (bands at 5 k-points) and 47 s (bands at 58 k-points) on 16 vCPUs.", "r²SCAN0 single point (54 atoms, 9 k-points): 33 s on 32 vCPUs (AMD EPYC).", "Together these used 1.7 vCPU-hours."]}}